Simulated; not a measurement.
{"material": "amorphous SiO₂/largely crystalline HfO₂ with an oxide layer of 75% Ti and 25% Tc", "family": "dipole layers between amorphous silica and largely crystalline hafnia", "design": {"dopant": "Tc", "codopant": "Ti", "share": 75}, "added_cations_1e14_per_cm2": {"Tc": 1.81, "Ti": 5.44}, "method": "Learned potentials made this structure. NEP89 quenched the two films, and PET-MAD relaxed them, and then, with every mass set to 25 u, melted the middle of the stack at 5000 K, held it at 3200 K for 4.5 ps, cooled it to 1400 K in 9 ps and then to 100 K, and relaxed it. r²SCAN at 500 eV (PAW, Γ point, dipole correction) then relaxed it for up to 12 steps, towards 0.12 eV/Å. Atoms tagged 0 stayed where the potentials put them, and those tagged 2 moved as one body. The undoped stacks' and crystalline oxides' values were calculated beforehand in the DFT code, with the same PAW files. A threshold shift is the vacuum step of a blank, which is the same stack with a layer of HfO₂, less this stack's. In trials with Tc alone, no chain of bonds joined the silica to the hafnia in 8 of 11 cells. The shift of such a cell is that of two separate faces with the oxide between them, and not of a bonded gate stack.", "check_against_measurements": "This method missed its check: for six elements, differences between mean shifts were 0.32 V off, where 0.25 was allowed and predicting no change gives 0.44. That supports a large change's direction, and not its size. The other quantities are unchecked. No measured shift was compared for Tc. Measured with Ti alone, in other stacks: about +0.25 V for 1 nm of its oxide (Maeng et al., Applied Physics Letters 96, 082905, 2010).", "limits": "There is no silicon channel, gate metal or fixed charge, and the layer was put at the interface by hand. The potentials have no explicit long-range electrostatics. PET-MAD's energies favour large dipoles more than r²SCAN's do, so it probably exaggerates differences between layers. The slab's free faces can set its gap. The melt's height is fixed by an assumed volume for each oxide, which the added thickness mostly repeats.", "note": "This is one small glass. Its step scatters from glass to glass by 0.6 to 1.2 V, depending on the layer, so only the mean of many is a prediction. A state's shares are as the DFT code divides it among the atoms, and another division would give other shares.", "zero_of_the_shifts": "The blank only adds HfO₂ to HfO₂, which should shift nothing, yet its vacuum step lies 0.26 ± 0.05 V from that of the stack with no layer, for an unknown cause. So the zero of these shifts is unsure by about that much, and those from the blank were mostly more negative than the measured ones.", "threshold_shift_of_all_cells_V": {"mean": -0.349, "standard_error": 0.079, "cells": 114, "mean_from_the_stack_with_no_layer": -0.101}, "r2SCAN": {"vacuum_step_hafnia_less_silica_eV": -0.979, "slab_gap_eV": 0.675, "highest_filled_state_shares": {"Si": 0.0, "O": 0.94, "Hf": 0.04, "Tc": 0.0, "Ti": 0.02}, "lowest_empty_state_shares": {"Si": 0.02, "O": 0.48, "Hf": 0.0, "Tc": 0.48, "Ti": 0.02}, "threshold_shift_V": -0.637, "largest_force_left_eV_per_angstrom": 0.049, "dopants": {"Tc": {"effective_coordination_number": 4.02, "oxygen_bond_angstrom": 1.738, "share_of_its_oxygens_on_Si": 0.22, "share_of_its_oxygens_on_Hf": 0.22}, "Ti": {"effective_coordination_number": 3.99, "oxygen_bond_angstrom": 1.854, "share_of_its_oxygens_on_Si": 0.24, "share_of_its_oxygens_on_Hf": 0.64}}, "Si_O_Si_bridges": 44, "oxygens_on_one_Si": 8, "O_O_bonds": 0}, "structure_from_the_learned_potentials": {"cell_angstrom": [10.5, 10.5, 30.0], "elements": "Si O Si O O O O O O Si O O O O Si Si O Si O Si O O O O Si O Si Si O O Si O O Si Si Si O O O Si O Si O O O Si Si Si Si O O O O O O O O O O O Si Si O O Si O O Si O O O O Hf O O O O O O O O O O O Hf Hf Hf O Hf O O O O O Hf Hf O O Hf O Hf O O O Hf O O O O Hf Hf O O Hf O O O O Hf Hf O O Hf Hf O O Hf O O Hf O O O Hf Hf O O O Hf O Hf O Hf O Tc Ti Ti O Ti O O O O O Ti O Tc O O Ti O O O O O O Ti O O O O", "tags": "111010101100101011100001100001100000100110101101111001101110001000011100111121222112111212221112212122221211222122212111211211122111122112212222111111111111111111111111111", "positions_angstrom": [[4.795, 9.606, 11.52], [10.343, 1.173, 10.479], [2.326, 8.618, 13.083], [9.895, 1.526, 6.326], [6.584, 3.652, 12.523], [2.95, 8.216, 5.604], [3.872, 8.951, 12.665], [3.954, 6.67, 9.028], [8.988, 3.14, 11.667], [9.759, 1.68, 11.938], [7.539, 0.433, 5.557], [5.524, 9.154, 5.529], [9.746, 1.18, 15.255], [8.316, 4.594, 7.969], [7.758, 9.817, 11.72], [4.426, 3.384, 8.852], [3.427, 2.474, 12.659], [7.007, 5.229, 8.814], [2.129, 2.33, 10.483], [0.412, 2.685, 6.869], [1.203, 8.597, 7.515], [1.874, 0.763, 8.493], [1.94, 2.366, 6.452], [6.43, 6.8, 8.612], [8.964, 7.031, 12.801], [10.326, 4.081, 6.304], [7.068, 9.426, 5.999], [8.041, 10.284, 8.598], [0.317, 2.795, 8.498], [5.153, 8.626, 10.256], [3.168, 3.255, 14.018], [9.375, 7.399, 7.549], [2.1, 6.208, 7.098], [9.219, 7.242, 5.932], [4.06, 9.236, 6.258], [2.875, 1.327, 7.303], [2.417, 4.666, 14.023], [3.12, 4.274, 8.523], [8.546, 5.795, 5.607], [7.902, 4.316, 11.743], [6.222, 9.962, 12.205], [1.636, 7.568, 6.325], [8.27, 8.298, 12.029], [5.764, 4.244, 8.498], [7.5, 5.02, 10.356], [3.552, 1.99, 11.155], [8.265, 1.59, 6.434], [5.065, 7.805, 8.862], [0.796, 7.108, 10.801], [4.612, 2.957, 10.393], [7.684, 10.047, 10.113], [0.289, 7.352, 5.399], [3.415, 0.221, 6.259], [10.23, 6.505, 11.891], [10.433, 8.086, 9.847], [9.588, 9.929, 8.263], [8.084, 5.576, 12.835], [4.035, 0.456, 11.008], [8.671, 0.508, 12.324], [7.849, 1.303, 8.013], [10.303, 8.498, 8.312], [2.657, 5.803, 8.573], [1.8, 8.02, 11.653], [7.112, 9.356, 7.631], [8.732, 4.411, 6.425], [4.313, 8.902, 7.809], [8.168, 8.371, 5.397], [1.005, 1.726, 9.505], [9.135, 7.475, 14.334], [1.545, 6.055, 9.784], [4.19, 2.051, 7.949], [7.878, 3.098, 5.933], [7.834, 9.844, 18.788], [0.675, 2.964, 17.16], [2.43, 3.225, 18.95], [7.139, 1.806, 16.532], [0.858, 4.211, 24.602], [6.189, 0.907, 18.976], [4.359, 4.212, 24.602], [0.859, 9.46, 24.602], [9.611, 1.802, 22.592], [4.392, 3.121, 20.554], [4.708, 3.644, 14.487], [7.859, 9.459, 24.601], [8.336, 4.563, 19.452], [4.256, 4.487, 19.061], [5.865, 7.148, 20.46], [4.36, 9.46, 24.602], [2.768, 1.78, 20.467], [6.11, 9.777, 22.782], [6.108, 1.804, 22.593], [9.61, 9.777, 22.781], [6.33, 8.919, 19.8], [10.116, 3.495, 19.588], [2.597, 1.831, 17.16], [2.608, 8.31, 24.173], [4.356, 7.02, 24.54], [4.346, 5.78, 20.929], [9.61, 3.06, 24.175], [3.976, 6.186, 16.097], [4.36, 5.645, 23.072], [7.861, 4.21, 24.603], [7.862, 7.018, 24.542], [4.361, 1.77, 24.549], [0.903, 4.708, 18.353], [2.609, 4.529, 22.784], [1.451, 0.463, 16.387], [4.063, 8.354, 20.385], [9.61, 4.524, 22.78], [6.11, 3.06, 24.175], [9.61, 8.309, 24.173], [7.899, 0.578, 20.925], [0.859, 7.018, 24.546], [4.361, 0.398, 23.076], [2.604, 7.056, 22.588], [7.97, 3.116, 20.818], [0.86, 1.769, 24.548], [8.847, 8.542, 19.951], [2.516, 7.076, 20.463], [9.359, 2.078, 16.933], [2.611, 1.807, 22.594], [9.193, 0.971, 18.593], [9.556, 1.754, 20.493], [2.609, 3.062, 24.177], [2.894, 0.638, 18.842], [8.797, 8.947, 17.217], [4.64, 9.92, 18.949], [6.111, 4.527, 22.784], [6.11, 7.053, 22.59], [6.2, 2.091, 20.513], [7.665, 5.988, 20.784], [6.188, 9.499, 17.406], [8.357, 3.829, 17.489], [7.861, 0.395, 23.075], [0.859, 5.647, 23.072], [4.542, 3.41, 17.298], [2.484, 2.22, 15.045], [7.86, 1.768, 24.544], [0.861, 0.397, 23.075], [6.742, 7.226, 16.105], [7.862, 5.644, 23.073], [9.613, 7.052, 22.59], [6.109, 8.31, 24.172], [2.611, 9.781, 22.785], [5.546, 10.343, 15.645], [2.35, 6.032, 15.284], [8.108, 8.291, 15.727], [0.892, 1.01, 20.925], [6.464, 3.311, 17.079], [0.896, 5.829, 21.031], [1.528, 9.92, 13.625], [7.217, 9.816, 15.077], [4.66, 8.958, 15.242], [5.284, 0.981, 14.433], [5.051, 7.338, 17.01], [3.888, 8.438, 17.778], [6.068, 4.722, 13.941], [2.609, 5.764, 18.889], [6.85, 4.537, 15.501], [9.973, 7.274, 20.428], [5.473, 6.288, 18.582], [1.165, 5.595, 16.554], [4.41, 0.602, 20.939], [0.962, 8.25, 20.166], [5.368, 6.146, 13.456], [6.356, 3.787, 19.021], [0.952, 0.87, 14.627], [9.81, 5.983, 18.952], [2.172, 7.488, 14.229], [0.4, 1.854, 13.033], [4.4, 0.636, 16.856]]}, "structure_after_r2SCAN": {"cell_angstrom": [10.5, 10.5, 30.0], "elements": "Si O Si O O O O O O Si O O O O Si Si O Si O Si O O O O Si O Si Si O O Si O O Si Si Si O O O Si O Si O O O Si Si Si Si O O O O O O O O O O O Si Si O O Si O O Si O O O O Hf O O O O O O O O O O O Hf Hf Hf O Hf O O O O O Hf Hf O O Hf O Hf O O O Hf O O O O Hf Hf O O Hf O O O O Hf Hf O O Hf Hf O O Hf O O Hf O O O Hf Hf O O O Hf O Hf O Hf O Tc Ti Ti O Ti O O O O O Ti O Tc O O Ti O O O O O O Ti O O O O", "tags": "111010101100101011100001100001100000100110101101111001101110001000011100111121222112111212221112212122221211222122212111211211122111122112212222111111111111111111111111111", "positions_angstrom": [[4.86, 9.576, 11.492], [10.395, 1.144, 10.493], [2.438, 8.477, 13.044], [9.895, 1.526, 6.326], [6.698, 3.595, 12.501], [2.95, 8.216, 5.604], [3.96, 8.906, 12.645], [3.954, 6.67, 9.028], [9.092, 3.11, 11.693], [9.848, 1.63, 11.969], [7.539, 0.433, 5.557], [5.524, 9.154, 5.529], [9.856, 0.899, 15.22], [8.316, 4.594, 7.969], [7.822, 9.789, 11.725], [4.426, 3.384, 8.852], [3.468, 2.355, 12.617], [7.012, 5.216, 8.804], [2.166, 2.325, 10.453], [0.412, 2.685, 6.869], [1.203, 8.597, 7.515], [1.874, 0.763, 8.493], [1.94, 2.366, 6.452], [6.44, 6.782, 8.603], [9.052, 6.988, 12.759], [10.326, 4.081, 6.304], [7.068, 9.426, 5.999], [8.041, 10.284, 8.598], [0.317, 2.795, 8.498], [5.212, 8.596, 10.238], [3.082, 3.073, 13.964], [9.375, 7.399, 7.549], [2.1, 6.208, 7.098], [9.219, 7.242, 5.932], [4.06, 9.236, 6.258], [2.875, 1.327, 7.303], [2.43, 4.511, 14.014], [3.12, 4.274, 8.523], [8.546, 5.795, 5.607], [8.033, 4.306, 11.704], [6.279, 9.943, 12.183], [1.636, 7.568, 6.325], [8.333, 8.268, 12.031], [5.764, 4.244, 8.498], [7.526, 4.96, 10.338], [3.584, 1.926, 11.092], [8.265, 1.59, 6.434], [5.075, 7.792, 8.845], [0.85, 7.087, 10.761], [4.642, 2.934, 10.386], [7.731, 10.033, 10.12], [0.289, 7.352, 5.399], [3.415, 0.221, 6.259], [10.3, 6.476, 11.839], [10.496, 8.109, 9.848], [9.588, 9.929, 8.263], [8.193, 5.546, 12.763], [4.079, 0.403, 10.944], [8.736, 0.479, 12.338], [7.849, 1.303, 8.013], [10.303, 8.498, 8.312], [2.657, 5.803, 8.573], [1.936, 7.896, 11.607], [7.112, 9.356, 7.631], [8.732, 4.411, 6.425], [4.313, 8.902, 7.809], [8.168, 8.371, 5.397], [1.016, 1.726, 9.497], [9.301, 7.373, 14.291], [1.531, 6.008, 9.747], [4.19, 2.051, 7.949], [7.878, 3.098, 5.933], [8.065, 9.492, 18.739], [0.898, 2.703, 17.08], [2.659, 2.865, 18.883], [7.357, 1.487, 16.47], [1.11, 3.795, 24.504], [6.429, 0.535, 18.878], [4.612, 3.795, 24.504], [1.111, 9.044, 24.504], [9.863, 1.386, 22.494], [4.63, 2.728, 20.476], [4.709, 3.43, 14.422], [8.112, 9.043, 24.503], [8.546, 4.193, 19.388], [4.486, 4.124, 19.016], [6.11, 6.775, 20.374], [4.613, 9.044, 24.504], [3.004, 1.402, 20.392], [6.362, 9.361, 22.684], [6.36, 1.388, 22.495], [9.863, 9.361, 22.683], [6.555, 8.536, 19.684], [10.322, 3.115, 19.462], [2.823, 1.5, 17.118], [2.861, 7.893, 24.075], [4.608, 6.604, 24.442], [4.598, 5.385, 20.826], [9.863, 2.644, 24.077], [4.171, 5.861, 15.985], [4.612, 5.229, 22.974], [8.114, 3.794, 24.505], [8.114, 6.602, 24.444], [4.613, 1.354, 24.451], [1.133, 4.404, 18.335], [2.862, 4.113, 22.686], [1.622, 0.187, 16.314], [4.313, 7.965, 20.318], [9.863, 4.108, 22.682], [6.362, 2.644, 24.078], [9.863, 7.893, 24.075], [8.153, 0.176, 20.81], [1.112, 6.602, 24.448], [4.614, -0.018, 22.978], [2.856, 6.639, 22.49], [8.203, 2.725, 20.737], [1.113, 1.353, 24.45], [9.071, 8.151, 19.881], [2.766, 6.702, 20.388], [9.59, 1.809, 16.915], [2.864, 1.391, 22.496], [9.412, 0.63, 18.506], [9.798, 1.384, 20.41], [2.862, 2.646, 24.079], [3.101, 0.277, 18.76], [9.04, 8.645, 17.164], [4.857, 9.556, 18.869], [6.363, 4.111, 22.686], [6.363, 6.637, 22.492], [6.432, 1.696, 20.438], [7.9, 5.596, 20.707], [6.401, 9.107, 17.285], [8.538, 3.547, 17.386], [8.113, -0.021, 22.977], [1.112, 5.231, 22.974], [4.767, 3.078, 17.193], [2.597, 1.992, 15.017], [8.112, 1.352, 24.446], [1.114, -0.019, 22.978], [6.96, 6.847, 16.058], [8.114, 5.228, 22.975], [9.865, 6.636, 22.492], [6.362, 7.894, 24.074], [2.863, 9.365, 22.687], [5.7, 9.998, 15.557], [2.488, 5.891, 15.287], [8.244, 8.042, 15.718], [1.131, 0.635, 20.82], [6.678, 2.949, 17.063], [1.159, 5.392, 20.892], [1.56, 9.742, 13.538], [7.365, 9.529, 14.956], [4.825, 8.599, 15.173], [5.362, 0.693, 14.421], [5.272, 7.0, 16.948], [4.086, 8.064, 17.727], [6.057, 4.419, 13.961], [2.875, 5.411, 18.799], [7.027, 4.266, 15.358], [10.2, 6.893, 20.369], [5.716, 5.909, 18.489], [1.357, 5.405, 16.565], [4.65, 0.208, 20.829], [1.193, 7.862, 20.125], [5.576, 5.96, 13.591], [6.572, 3.395, 18.968], [1.046, 0.645, 14.611], [10.01, 5.619, 18.892], [2.346, 7.35, 14.196], [0.509, 1.786, 13.049], [4.603, 0.269, 16.84]]}, "run_times": ["melt and quench of 2 cells with the learned potential PET-MAD, 64 runs (171 atoms): 2,274 to 5,690 s each on 4 vCPUs (AMD EPYC, Intel Xeon).", "r²SCAN relaxation, 128 runs (171 atoms): 137 to 883 s each on 16 vCPUs (AMD EPYC, Intel Xeon).", "HSE06 single point, 3 runs (171 atoms): 1,009 to 1,162 s each on 16 vCPUs (AMD EPYC)."]}